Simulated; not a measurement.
{"formula": "La2Ni3PdSn4", "space_group": "P-4m2", "property": "Bader charges", "method": {"name": "r²SCAN, with Bader's analysis of the density", "program": "our DFT code", "known_error": "In our tests on over 100 crystals, our DFT code's and VASP's mean charges of an element differed by 0.01 e in the median, and by about 0.3 e at most, in perchlorates, where our DFT code's match a calculation with all the electrons."}, "notes": ["Sites are numbered by element in the order of the structure's list, and are given only where an element's atoms differ by 0.05 e or more.", "A Bader charge is not an oxidation state: in a salt it's usually smaller, and in an alloy it also counts how the atoms share the space.", "Our own script averages the atoms' charges, and gives any maximum of the density on a bond between two like atoms of a non-metal or metalloid to those atoms.", "Electrons between the atoms, as in an electride, count as an atom's unless the density has a maximum there.", "The values leave out spin–orbit coupling."], "values": {"mean_charges_e": {"La": 1.54, "Ni": -0.6, "Pd": -0.86, "Sn": -0.11}, "charges_of_unlike_sites_e": {"Ni1": -0.44, "Ni2": -0.67}, "mean_basin_volumes_Å3": {"La": 22.6, "Ni": 17.0, "Pd": 21.1, "Sn": 22.9}}, "structure": {"cell": {"a": 4.511, "c": 10.261}, "sites": [["La", "2g", 0, 0.5, 0.2451], ["Ni", "1a", 0, 0, 0], ["Ni", "2g", 0, 0.5, 0.6224], ["Pd", "1b", 0.5, 0.5, 0], ["Sn", "1c", 0.5, 0.5, 0.5], ["Sn", "1d", 0, 0, 0.5], ["Sn", "2g", 0, 0.5, 0.8681]], "relaxed_in": "r²SCAN", "starting_structure": "a calculated one from the Alexandria database"}, "ground_state": {"method": "r²SCAN", "program": "our DFT code", "energy_above_hull_meV_per_atom": 12, "magnetic_order": "none"}, "run_times": {"this_property": ["Our DFT code, r²SCAN single point with Bader charges (10 atoms, 432 k-points): 79 s on 4 vCPUs (AMD EPYC)."]}}